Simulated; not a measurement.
{"formula": "NiIr2O6", "space_group": "P4_2/mnm", "property": "magnetic moments under pressure", "method": {"name": "r²SCAN+U (U = 2.4 eV on Ni), from cells of slightly less and more volume with the shape and atoms relaxed, at 0 K", "program": "dft", "known_error": "In our tests of r²SCAN on three strongly magnetic metals, the net moment's fall with pressure was within 12% of the measured one in two of them, but three times too small in YFe₂, and in 29 crystals whose d ln m/d ln V was 1 or more, another meta-GGA found no magnetic order in half, and typically differed by a factor of two in the rest."}, "notes": ["The values leave out spin–orbit coupling.", "The remaining notes are on the crystal's structure and ground state.", "r²SCAN+U can choose the wrong magnetic order, or give one to a crystal that really has none."], "caution": "The crystal's structure or ground state is in some doubt; see the notes after the results.", "values": {"log_moment_slope_with_log_volume": 2.11, "hydrostatic_bulk_modulus_GPa": 235}, "structure": {"cell": {"a": 4.478, "c": 9.306}, "sites": [["Ni", "2a", 0, 0, 0], ["Ir", "4e", 0, 0, 0.3321], ["O", "4f", 0.3109, 0.3109, 0], ["O", "8j", 0.3031, 0.3031, 0.3312]], "relaxed_in": "r²SCAN+U (U = 2.4 eV on Ni)", "starting_structure": "a guess, made by putting other elements into another crystal's structure, and relaxing or resizing it with learned potentials"}, "ground_state": {"method": "r²SCAN+U", "program": "dft", "energy_above_hull_meV_per_atom": 0, "magnetic_order": "ferrimagnetic"}, "notes_on_the_results": {"notes": ["With 2% less and more volume (steps of 0.02 in ln V), and the shape and atoms relaxed, in the same magnetic order, the pressure changes by +4.91 and −4.48 GPa, which is a bulk modulus of 235 GPa. Each 1% of volume changes a by 0.41% and c by 0.19%.", "The integral of the spin density's size, which is 0.31 μB per atom, changes by −4.41% when squeezed and by +4.04% when stretched, so d ln m/d ln V is 2.11. The net moment changes by −0.027 and +0.021 μB per formula unit.", "The remaining notes are on the crystal's structure and ground state.", "The crystal comes out as a metal with its U, which suits insulators: a U favours moments, and an order of charges or orbitals that would open a gap can be missed.", "Spin–orbit coupling takes the ground state's density of states at the Fermi level from 0.29 to 0.39 per eV per atom."]}, "run_times": {"this_property": ["r²SCAN+U relaxation in a fixed cell, 5 runs (18 atoms, 486 k-points, spin-polarised): from 33 s (1 step) to 69 s (4 steps) on 16 vCPUs (AMD EPYC), summing to 4.4 min."]}}